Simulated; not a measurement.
{"formula": "CuHfSnS4", "space_group": "Imma", "property": "orbital make-up of the electronic states", "method": {"name": "r²SCAN, with Löwdin's projections of the states", "program": "our DFT code", "known_error": "In our tests on 61 crystals, our DFT code and VASP agreed within 0.05 eV on a centre and 1 point on a share nine times in ten, but another choice of orbitals often changes a share by 10 to 60% of itself, and typically moves a centre by 0.1 eV, or by 0.3 for an early metal's d and 0.7 for a metal's p."}, "notes": ["Our DFT code projects the states on free atoms' orbitals, made orthogonal by Löwdin's method, and our own script averages over energy, so counts and shares are approximate.", "A shell's centre is the mean energy of the middle 80% of its filled states, over all its element's atoms, and its marks are the means around their 10% and 90% points. Its count includes its share of the bonds, so a formally empty shell has one too.", "Energies are from the Fermi level, and states are counted down to −12 eV, or −17 for Hf 5d, Sn 5s, Sn 5p and S 3p. A shell may have gaps between its marks, so its centre is a mean and needn't be a level. Weight in a distant band can pull a mark far out, and the centre too.", "Densities of states are of both spins, and are converged to about 5%, except beside narrow peaks and in dips. Those at the Fermi level are averaged over about 0.1 eV, so beside a steep edge they take in its tail.", "The rest of the states lies in shells that aren't named, such as most elements' outer s, or in no orbital, as between the atoms. Most metals' empty p shells aren't projected on, so their neighbours' counts and shares take in part of that weight.", "These states are calculated without spin–orbit coupling, which would split Hf 5d and Sn 5p."], "structure": {"cell": {"a": 7.352, "b": 7.432, "c": 10.743}, "sites": [["Cu", "4e", 0, 0.25, 0.6237], ["Hf", "4c", 0.25, 0.25, 0.25], ["Sn", "4a", 0, 0, 0], ["S", "8h", 0, 0.0085, 0.249], ["S", "8i", 0.2415, 0.25, 0.4856]], "relaxed_in": "r²SCAN", "starting_structure": "a calculated one from the Alexandria database"}, "values": {"filled_shells": {"Cu 3d": {"electrons_per_atom": 9.7, "centre_eV": -2.19, "lower_mark_eV": -4.1, "upper_mark_eV": -1.3}, "Hf 5d": {"electrons_per_atom": 2.6, "centre_eV": null, "lower_mark_eV": null, "upper_mark_eV": -1.0}, "Sn 5s": {"electrons_per_atom": 1.5, "centre_eV": -6.75, "lower_mark_eV": -12.7, "upper_mark_eV": -0.4}, "Sn 5p": {"electrons_per_atom": 1.8, "centre_eV": null, "lower_mark_eV": null, "upper_mark_eV": -2.9}, "S 3p": {"electrons_per_atom": 4.7, "centre_eV": -4.04, "lower_mark_eV": -6.2, "upper_mark_eV": -1.8}}, "states_at_the_fermi_level_per_eV_per_atom": 0.26, "mean_states_per_eV_per_atom_in_ranges_from_the_fermi_level": {"−1.5 to 0 eV": 0.39, "−0.3 to 0 eV": 0.25, "0 to 0.3 eV": 0.28, "0 to 1.5 eV": 0.22}, "shares_at_the_fermi_level_percent": {"S 3p": 33, "Hf 5d": 30, "Sn 5s": 27, "Cu 3d": 4, "Sn 5p": 1, "the rest": 5}, "states_at_the_fermi_level_per_eV_per_atom_of_its_element": {"Cu 3d": 0.078, "Hf 5d": 0.55, "Sn 5s": 0.5, "Sn 5p": 0.025, "S 3p": 0.15}}, "ground_state": {"method": "r²SCAN", "program": "our DFT code", "energy_above_hull_meV_per_atom": 61, "magnetic_order": "none"}, "notes_on_the_results": {"notes": ["Part of Hf 5d lies far down, among the s bands, which pull its lower mark down to −12.8 eV, and can pull its centre too, which comes out at −4.82 eV, so neither is given as a value.", "Part of Sn 5p lies far down, among the s bands, which pull its lower mark down to −14.1 eV, and can pull its centre too, which comes out at −6.81 eV, so neither is given as a value.", "Within 1.5 eV of the Fermi level the density of states, per eV and atom and averaged over about 0.1 eV, is highest (1.12) at −1.45 eV. It stays above half of that from −2.28 to −1.07 eV, which reaches beyond those 1.5 eV. Within 1.5 eV of the Fermi level it is lowest (0.038) at −0.80 eV."]}, "run_times": {"this_property": ["Our DFT code, r²SCAN single point with density of states (14 atoms, 7×7×7 k-mesh, 12×12×12 k-mesh for the density of states): 47 s on 16 vCPUs (AMD EPYC)."]}}